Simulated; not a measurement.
{"formula": "AlSb", "space_group": "F-43m", "property": "a structure, formation energy and energy above competing phases from up to four learned potentials", "method": {"name": "a look by learned potentials, starting from the crystal as relaxed in r²SCAN+rVV10", "program": "UPET 0.3.1; MACE 0.3.16; ASE 3.30", "run_in": "the learned potential PET-MAD", "as_run": ["Learned potentials relaxed the crystal again, with its symmetry kept, so the structure and all values here come from their relaxations and not from DFT's. They give no moments and no gap. This is PET-MAD's structure."], "in_general": "Up to four learned potentials, and not DFT, relax the crystal, its elements and its likeliest competing phases: PET-MAD 1.6 and PET-OMATPES, which learned r²SCAN, and PET-OMat and MACE-MPA-0, which learned PBE. The first that suits it gives the values. None has dispersion or tells magnetic orders apart. For nine in ten dense, nonmagnetic crystals, volume was within 1% of r²SCAN's, and energy above competing phases within 25 meV per atom. ASE relaxes each structure, and our own scripts compare their energies. A gas is taken as a solid, with a fixed correction to r²SCAN's gas in the potentials that learned that functional."}, "notes": ["potential | learned from | space group | volume (Å³ per atom) | formation energy (eV per atom) | height above the lowest mixture (meV per atom) | height above the formula's lowest other listed structure (meV per atom)", "Fixed settings of the potentials' relaxations of a crystal and its competing phases, unless a run says otherwise: BFGS moves the atoms and the cell together, in steps of up to 0.15 Å, until the forces are under 0.003 eV/Å or ten energies in a row lie within 0.04 meV per atom. It stops after 300 steps, or fewer in a cell of over 20 atoms, and has then settled only if its energy moved by under 2 meV per atom in the last fifth of those steps."], "structure": {"cell": {"a": 6.159}, "sites": [["Al", "4a", 0, 0, 0], ["Sb", "4c", 0.25, 0.25, 0.25]], "relaxed_in": "r²SCAN+rVV10", "starting_structure": "a measured one from the Crystallography Open Database"}, "values": {"volume_in_a_learned_potential_at_its_own_relaxed_structure_in_Å³_per_atom": 29.57, "formation_energy_in_a_learned_potential_at_its_own_relaxed_structures_in_eV_per_atom": -0.262, "energy_above_competing_phases_in_a_learned_potential_at_its_own_relaxed_structures_in_meV_per_atom": -262}, "notes_on_the_results": {"notes": ["Learned potentials relaxed the crystal again, with its symmetry kept, so the structure and all values here come from their relaxations and not from DFT's. They give no moments and no gap. This is PET-MAD's structure.", "Relaxed AlSb: space group F-43m, 2 atoms in the primitive cell, 29.57 Å³ per atom, 4.18 g/cm³", "{\"group\": \"F-43m\", \"cell\": {\"a\": 6.185}, \"sites\": [[\"Al\", \"4a\", 0, 0, 0], [\"Sb\", \"4c\", 0.25, 0.25, 0.25]]}", "Neighbours: Al has 4 Sb at 2.68 Å [tetrahedron]. Sb has 4 Al at 2.68 Å [tetrahedron].", "PET-MAD | r²SCAN | F-43m | 29.57 | −0.262 | −262 | −6", "PET-OMATPES | r²SCAN | F-43m | 29.53 | −0.260 | −260 | −2", "PET-OMat | PBE | F-43m | 30.23 | −0.147 | −147 | −4", "MACE-MPA-0 | PBE | F-43m | 29.91 | −0.168 | −168 | −1", "Each potential's energies are on its own scale. It relaxed the elements too, and the listed phase that was likeliest to compete: one other structure of this formula. In PET-MAD the energy above these competing phases is −262 meV per atom, which is the height above the mixture.", "In each potential, the lowest mixture is 50% elemental Al (space group Fm-3m) and 50% elemental Sb (space group R-3m), by atoms. In each potential, the formula's lowest other listed structure is AlSb (from the Materials Project, space group P6_3mc).", "Relaxing the crystal took 2 steps in PET-MAD, 2 steps in PET-OMATPES (from PET-MAD's result), 3 steps in PET-OMat and 3 steps in MACE-MPA-0."]}, "run_times": {"this_calculation": ["The learned potentials MACE-MPA-0, PET-MAD, PET-OMat and PET-OMATPES, relaxation in each, 6 runs: from 15 s (2 atoms) to 26 s (4 atoms) on 4 vCPUs, summing to 1.9 min."]}}